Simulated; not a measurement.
{"formula": "YMgRh4", "space_group": "F-43m", "property": "electric field gradients and quadrupole couplings", "method": {"name": "r²SCAN", "program": "dft", "known_error": "In our tests on 74 crystals, 83 quadrupole couplings of various elements lay typically 10% from the measured ones, and within 25% four times in five, though small ones can be far off."}, "notes": ["The gradients are for atoms at rest. Vzz is the tensor's principal value of largest size."], "values": {"sites": {"Y": {"Vzz_1e21_V_per_m2": 0.0}, "Mg": {"Vzz_1e21_V_per_m2": 0.0}, "Rh": {"Vzz_1e21_V_per_m2": -1.63, "asymmetry": 0.0, "Vzz_axis": "along ⟨111⟩"}}}, "structure": {"cell": {"a": 7.38}, "sites": [["Y", "4a", 0, 0, 0], ["Mg", "4c", 0.25, 0.25, 0.25], ["Rh", "16e", 0.6245, 0.6245, 0.6245]], "relaxed_in": "r²SCAN", "starting_structure": "a calculated one, made by putting other elements into a structure from the Materials Project or the Crystallography Open Database and relaxing it with the learned potential PET-OMat"}, "ground_state": {"method": "r²SCAN", "program": "dft", "energy_above_hull_meV_per_atom": 1, "magnetic_order": "none"}, "notes_on_the_results": {"notes": ["Among the atoms of Rh, Vzz lies along 4 different directions.", "By Löwdin's projections, Rh's d orbitals hold 8.37 electrons, and dxy + dx²−y² − (dxz + dyz)/2 − dz² is +0.28, with z along the axis of Vzz. These counts move charge from anions to cations, so they compare only between sites with like neighbours, and to about 0.03 electron. A positive imbalance makes Vzz more positive, but uneven p orbitals, which aren't counted, often outweigh it."]}, "run_times": {"this_property": ["r²SCAN single point with electric field gradients, 2 runs (6 atoms): 10 s (12×12×12 k-mesh) and 17 s (16×16×16 k-mesh) on 4 vCPUs (AMD EPYC).", "r²SCAN single point (6 atoms, 1,024 k-points): 12 s on 4 vCPUs (AMD EPYC).", "Together these used 2.6 vCPU-minutes."]}}